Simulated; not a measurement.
{"formula": "TaMoIr6", "space_group": "P-6m2", "property": "orbital make-up of the electronic states", "method": {"name": "r²SCAN, with Löwdin's projections of the states", "program": "our DFT code", "known_error": "In our tests on 61 crystals, our DFT code and VASP agreed within 0.05 eV on a centre and 1 point on a share nine times in ten, but another choice of orbitals often changes a share by 10 to 60% of itself, and typically moves a centre by 0.1 eV, or by 0.3 for an early metal's d and 0.7 for a metal's p."}, "notes": ["Our DFT code projects the states on free atoms' orbitals, made orthogonal by Löwdin's method, and our own script averages over energy, so counts and shares are approximate.", "A shell's centre is the mean energy of the middle 80% of its filled states, over all its element's atoms, and its marks are the means around their 10% and 90% points. Its count includes its share of the bonds, so a formally empty shell has one too.", "Energies are from the Fermi level, and states are counted down to −12 eV, or −17 for Ta 5d and Mo 4d. A shell may have gaps between its marks, so its centre is a mean and needn't be a level. Weight in a distant band can pull a mark far out, and the centre too.", "Densities of states are of both spins, and are converged to about 5%, except beside narrow peaks and in dips. Those at the Fermi level are averaged over about 0.1 eV, so beside a steep edge they take in its tail.", "The rest of the states lies in shells that aren't named, such as most elements' outer s, or in no orbital, as between the atoms. Most metals' empty p shells aren't projected on, so their neighbours' counts and shares take in part of that weight.", "These states are calculated without spin–orbit coupling, which would split Ir 5d and Ta 5d."], "structure": {"cell": {"a": 5.523, "c": 4.419}, "sites": [["Ta", "1a", 0, 0, 0], ["Mo", "1d", "1/3", "2/3", 0.5], ["Ir", "3j", 0.4993, 0.5007, 0], ["Ir", "3k", 0.8299, 0.1701, 0.5]], "relaxed_in": "r²SCAN", "starting_structure": "a calculated one from the Open Quantum Materials Database"}, "values": {"filled_shells": {"Ta 5d": {"electrons_per_atom": 3.9, "centre_eV": -3.82, "lower_mark_eV": -6.9, "upper_mark_eV": -1.3}, "Mo 4d": {"electrons_per_atom": 5.2, "centre_eV": -3.64, "lower_mark_eV": -6.8, "upper_mark_eV": -1.1}, "Ir 5d": {"electrons_per_atom": 7.8, "centre_eV": -3.93, "lower_mark_eV": -6.6, "upper_mark_eV": -1.3}}, "states_at_the_fermi_level_per_eV_per_atom": 0.44, "mean_states_per_eV_per_atom_in_ranges_from_the_fermi_level": {"−1.5 to 0 eV": 0.69, "−0.3 to 0 eV": 0.41, "0 to 0.3 eV": 0.48, "0 to 1.5 eV": 0.76}, "shares_at_the_fermi_level_percent": {"Ir 5d": 70, "Mo 4d": 17, "Ta 5d": 4, "the rest": 8}, "states_at_the_fermi_level_per_eV_per_atom_of_its_element": {"Ta 5d": 0.15, "Mo 4d": 0.61, "Ir 5d": 0.41}}, "ground_state": {"method": "r²SCAN", "program": "our DFT code", "energy_above_hull_meV_per_atom": 2, "magnetic_order": "none"}, "notes_on_the_results": {"notes": ["Within 1.5 eV of the Fermi level the density of states, per eV and atom and averaged over about 0.1 eV, is highest (1.34) at −1.40 eV. Within 1.5 eV of the Fermi level it is lowest (0.35) at −0.55 eV."]}, "run_times": {"this_property": ["Our DFT code, r²SCAN single point with density of states (8 atoms, 8×8×8 k-mesh, 2,940-point k-mesh for the density of states): 71 s on 4 vCPUs (AMD EPYC)."]}}